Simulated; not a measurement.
{"material": "amorphous Hf₇₄Ta₂₆ oxide", "family": "amorphous high-κ oxides", "design": {"base": "Hf", "second": "Ta", "second_percent": 26, "third": null, "third_percent": 0, "fourth": null, "fourth_percent": 0, "nitrogen": 0}, "nominal_atomic_percent": {"Hf": 23.64, "O": 68.05, "Ta": 8.31}, "method": "One cell of this glass, which learned potentials quenched from the melt and DFT then relaxed. One cell's values scatter about the glass's. Springs kept the hot anions from pairing. So fast a quench leaves more disorder than a real glass has, and the composition may really crystallise or unmix. VASP then calculated the cells in r²SCAN+rVV10 at one k-point, without spin. A cell counts as relaxed if no force is over 0.15 eV/Å. A learned potential proposes how the ions follow a strain or a field, and directions in which it slides are pinned. That can leave one cell's modulus a fifth too high. The moduli are Voigt's averages, an upper bound. Neighbours are counted within 1.32 times the cation's usual distance to its three nearest anions, and their means are over the cations. The mean bond length averages each kind of bond's median. The formation energy is from the elements' crystals and molecules, whose runs had their own cutoff and k-meshes, with no correction. The electrons' responses are plain r²SCAN's. The spectrum is of independent electrons on a finer mesh, with the empty bands raised by HSE06's shift. Tauc's line is fitted where α is 30,000 to 200,000 per cm, and no gap is given where it ends well below the cells' lowest transitions. The index is at 633 nm, from ε∞ in a finite field, with that spectrum's dispersion.", "check_against_measurements": {"summary": "Against measurements on dense films and bulk glasses of oxides and oxynitrides, this method's mean error, and its root-mean-square error in a change, were: density 1% low and 5% (45 cases); Young's modulus 18% low and 21% (29 cases); index 1% high and 3% (34 cases); dielectric constant κ 3% low and 37% (76 cases); Tauc gap 13% low and 23% (31 cases, and 1 with no value). Over amorphous materials of all sorts, they were 1% high and 2% for 50 bond lengths, and 1% high and 13% for 53 coordination numbers. No formation energy or thermal conductivity was compared.", "properties": {"density": {"bar": "met", "least_change_taken_as_resolved": "12%"}, "Young's modulus": {"bar": "missed, with an error in a change of 21% (23% among films), against a bar of 11% and 64% for predicting no change", "least_change_taken_as_resolved": "26%"}, "refractive index": {"bar": "missed, with an error in a change of 4.1% among films, against a bar of 3.5% and 19% for predicting no change", "least_change_taken_as_resolved": "7%"}, "dielectric constant κ": {"bar": "missed, with an error in a change of 37% (45% among films), against a bar of 15% and 90% for predicting no change", "least_change_taken_as_resolved": "57%"}, "Tauc gap": {"bar": "missed, with an error in a change of 23%, against a bar of 9% and 39% for predicting no change", "least_change_taken_as_resolved": "26%"}, "mean bond length": {"bar": "missed, with an error in a change of 2.7% among films, against a bar of 2% and 22% for predicting no change", "least_change_taken_as_resolved": "4%"}, "mean coordination number": {"bar": "missed, with an error in a change of 13% (15% among films), against a bar of 10% and 69% for predicting no change", "least_change_taken_as_resolved": "17%"}}}, "atoms_in_the_cell": {"Hf": 24, "O": 68, "Ta": 8}, "density_g_per_cm3": 9.017, "mean_coordination": 6.188, "mean_bond_length_angstrom": 2.076, "formation_energy_ev_per_atom": -3.518, "static_dielectric_constant": 20.732, "refractive_index": 2.106, "tauc_gap_ev": 5.055, "electronic_dielectric_constant": 4.294, "hse06_gap_between_levels_at_gamma_ev": 5.006, "failures": ["It gave no elastic constants. They came out unstable, which this method's noise can cause."], "structure_from_the_learned_potential": {"cubic_cell_side_angstrom": 10.861, "positions_angstrom": {"Hf": [[2.329, 9.739, 6.493], [5.139, 5.719, 3.687], [0.428, 1.711, 7.374], [6.036, 2.666, 3.606], [3.898, 1.893, 0.502], [6.289, 8.875, 4.347], [2.103, 0.104, 9.504], [9.761, 10.334, 10.215], [0.457, 4.407, 10.394], [6.402, 0.598, 6.581], [3.962, 8.198, 1.684], [8.144, 0.239, 2.087], [3.994, 0.273, 3.355], [9.349, 2.039, 4.39], [7.715, 7.635, 1.891], [4.448, 6.895, 6.656], [9.23, 5.951, 4.492], [1.593, 7.351, 9.395], [3.333, 2.104, 5.918], [8.589, 4.118, 1.639], [6.626, 6.001, 9.106], [6.742, 3.853, 6.62], [10.341, 9.295, 4.89], [1.007, 3.39, 2.574]], "O": [[0.43, 6.475, 0.144], [5.258, 1.301, 2.064], [10.641, 7.332, 3.945], [3.971, 0.043, 10.338], [8.086, 7.722, 4.004], [3.906, 5.94, 2.038], [9.402, 8.09, 6.287], [0.31, 10.634, 6.136], [5.864, 10.368, 8.261], [5.368, 8.909, 0.296], [8.479, 9.738, 8.664], [7.1, 9.53, 2.576], [1.39, 8.32, 5.492], [10.454, 3.309, 1.157], [5.829, 7.317, 2.54], [7.532, 6.715, 0.051], [2.919, 7.441, 0.052], [0.087, 5.957, 8.629], [5.439, 4.152, 5.002], [0.967, 10.243, 0.17], [10.642, 8.418, 9.47], [6.492, 4.407, 2.737], [0.142, 0.409, 8.844], [4.092, 8.835, 6.384], [7.196, 9.572, 6.088], [0.109, 5.535, 5.857], [2.287, 5.207, 9.598], [1.418, 4.984, 3.619], [7.426, 4.188, 8.624], [0.405, 3.456, 8.508], [2.249, 7.692, 2.754], [5.027, 2.073, 6.837], [3.423, 6.217, 4.94], [8.024, 5.111, 5.832], [2.234, 9.135, 8.487], [1.938, 4.25, 1.005], [2.242, 1.948, 10.249], [5.798, 7.028, 5.131], [5.729, 0.222, 4.619], [7.313, 2.274, 5.167], [5.419, 5.229, 7.463], [2.902, 10.169, 1.866], [4.48, 3.718, 0.339], [9.19, 8.512, 0.67], [8.779, 5.972, 2.384], [2.443, 6.436, 7.442], [7.419, 1.929, 7.661], [7.955, 2.15, 2.634], [9.656, 3.958, 3.639], [8.513, 6.893, 8.607], [7.561, 10.623, 0.152], [4.976, 6.054, 10.132], [1.843, 3.33, 6.444], [7.307, 3.49, 0.297], [6.231, 7.609, 7.847], [9.035, 10.846, 4.029], [2.861, 0.306, 5.059], [0.606, 9.802, 3.247], [9.959, 0.273, 1.327], [9.885, 2.322, 6.211], [2.393, 1.713, 2.103], [9.367, 5.013, 10.641], [0.255, 1.626, 3.343], [4.469, 9.163, 3.489], [5.84, 1.563, 10.109], [2.4, 0.863, 7.501], [4.021, 2.339, 4.059], [9.027, 1.55, 9.92]], "Ta": [[1.094, 5.035, 7.303], [3.539, 5.34, 0.233], [9.526, 6.984, 10.313], [5.842, 10.4, 10.11], [7.486, 2.465, 9.609], [1.037, 0.141, 1.995], [8.011, 8.433, 7.485], [1.642, 6.792, 4.164]]}}, "structure_relaxed_by_dft": {"cubic_cell_side_angstrom": 10.789, "positions_angstrom": {"Hf": [[2.033, 9.699, 6.375], [5.229, 5.751, 3.683], [0.131, 1.796, 7.822], [5.926, 2.621, 3.718], [3.844, 2.128, 0.373], [6.342, 9.027, 4.147], [2.158, 0.044, 9.401], [9.731, 10.123, 10.035], [0.534, 4.365, 10.531], [6.27, 0.603, 6.498], [3.96, 8.191, 1.679], [8.046, 0.544, 1.853], [3.862, 0.352, 3.259], [9.348, 1.893, 4.489], [7.72, 7.684, 1.822], [4.429, 7.006, 6.558], [9.164, 5.867, 4.675], [1.602, 7.353, 9.354], [3.112, 2.072, 5.938], [8.552, 4.038, 1.929], [6.511, 6.0, 9.05], [6.61, 3.772, 6.71], [10.049, 9.058, 4.604], [1.322, 3.22, 2.678]], "O": [[0.424, 6.371, 0.26], [5.132, 1.484, 2.01], [10.57, 7.054, 3.771], [3.921, 0.167, 10.406], [8.218, 8.101, 3.827], [4.025, 5.915, 2.009], [9.223, 7.696, 6.078], [0.07, 10.333, 5.897], [5.654, 10.31, 8.165], [5.363, 8.938, 0.252], [8.462, 9.593, 8.448], [7.04, 9.684, 2.264], [1.302, 8.126, 5.421], [10.573, 3.442, 1.451], [5.866, 7.398, 2.535], [7.527, 6.561, 0.079], [2.855, 7.465, 0.106], [0.031, 6.005, 8.654], [5.489, 4.175, 5.003], [0.993, 10.103, 0.115], [10.573, 8.295, 9.392], [6.392, 4.282, 2.64], [0.234, 10.77, 8.647], [3.909, 8.859, 6.261], [7.16, 9.575, 5.989], [0.117, 5.498, 5.871], [2.259, 5.225, 9.6], [1.578, 4.804, 3.734], [7.258, 4.066, 8.864], [0.359, 3.605, 8.626], [2.301, 7.567, 2.75], [4.871, 2.071, 6.747], [3.536, 6.211, 4.875], [7.935, 5.039, 6.033], [2.294, 9.042, 8.393], [2.295, 3.979, 1.034], [2.14, 1.977, 10.022], [5.911, 7.141, 5.069], [5.667, 0.379, 4.473], [7.226, 2.212, 5.327], [5.356, 5.225, 7.483], [2.795, 9.977, 1.891], [4.685, 3.868, 10.738], [9.126, 8.442, 0.533], [8.457, 5.933, 2.61], [2.457, 6.443, 7.44], [7.267, 1.807, 7.719], [7.905, 2.207, 2.972], [9.491, 3.931, 3.843], [8.391, 6.79, 8.527], [7.62, 0.033, 10.589], [4.931, 6.376, 10.088], [1.859, 3.451, 6.569], [7.882, 2.546, 0.652], [6.144, 7.623, 7.777], [8.897, 0.001, 3.841], [2.725, 0.283, 4.966], [0.43, 9.543, 3.041], [9.892, 0.365, 1.16], [9.839, 2.255, 6.329], [2.417, 1.542, 1.987], [9.297, 4.834, 10.688], [0.321, 1.558, 3.377], [4.476, 9.213, 3.416], [5.766, 1.662, 10.021], [2.17, 0.88, 7.422], [3.793, 2.429, 4.055], [9.373, 1.65, 9.296]], "Ta": [[1.099, 5.059, 7.357], [3.619, 5.393, 0.206], [9.468, 6.781, 10.197], [5.763, 10.436, 9.995], [7.6, 2.334, 9.58], [0.975, 0.044, 1.924], [7.92, 8.289, 7.304], [1.648, 6.679, 4.147]]}}, "run_times": ["melt and quench on the learned potential PET-MAD-S 1.6 (with VASP's single points, to correct its pressure), 6 runs (97 to 100 atoms): 5,917 to 8,952 s each on 4 vCPUs (AMD EPYC).", "r²SCAN+rVV10 relaxation in VASP, 6 runs (97 to 100 atoms): 702 to 1,404 s each on 16 vCPUs (AMD EPYC).", "r²SCAN response to a field in VASP, 4 runs (97 to 100 atoms): 1,776 to 2,382 s each on 16 vCPUs (AMD EPYC).", "r²SCAN+rVV10 force constants in VASP, 4 runs (97 to 100 atoms): 488 to 870 s each on 16 vCPUs (AMD EPYC, Intel Xeon).", "r²SCAN+rVV10 elastic constants in VASP, with no result: 1,499 s on 16 vCPUs (AMD EPYC).", "HSE06 levels in VASP, 4 runs (97 to 100 atoms): 147 to 375 s each on 16 vCPUs (AMD EPYC, Intel Xeon).", "r²SCAN optical spectrum in VASP, 4 runs (97 to 100 atoms): 461 to 1,056 s each on 16 vCPUs (AMD EPYC, Intel Xeon).", "r²SCAN+rVV10 elastic constants in VASP, 5 runs (97 atoms): 757 to 1,805 s each on 16 vCPUs (AMD EPYC, Intel Xeon)."]}